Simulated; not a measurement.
{"series": "Y on In's site in different crystals, at a charge of 0, as a scatterer of heat", "what_changes": "the host, in order of its own conductivity", "about": "These values are gathered from the members' own records, and the series may have further members that aren't given here. A pair of members is compared in the methods that have both. The methods disagree on it if two put it in opposite orders, each by more than any stated margin, and it's otherwise too close to tell if one is within that margin. Signs are counted likewise. A percentage is null where the mean size is within the margin. Agreement between methods doesn't show that they're right.", "quantities": [{"quantity": "the thermal resistivity that 1e20 defects per cm³ add at 300 K, in m K/kW", "methods_and_checks": ["Each value is from VASP's force constants in that method, our T-matrix for one defect, and phono3py's Boltzmann equation, with our own sum over the three lowest branches. HSE06 and PBEsol take part of their force constants from r²SCAN, so the three aren't independent. Scattering by free carriers is left out, and for dopants that give them the measured added resistivity is typically four times r²SCAN's. For other impurities r²SCAN's is typically off by a factor of 1.6, either way. Both missed our pass mark of 1.5. Defects nearly always lower the conductivity, so the tally of signs says little here."], "members": [{"member": "In2O3", "note": "It's at 24d (0.2838, 0, 0.25).", "r²SCAN": 1.0, "HSE06": 0.926, "PBEsol": 1.03}, {"member": "ordered InGaZnO4", "r²SCAN": 1.01, "HSE06": 0.993, "PBEsol": 1.11}, {"member": "InAs", "r²SCAN": 28.3, "HSE06": 26.4, "PBEsol": 36.4}, {"member": "InP", "r²SCAN": 20.1, "HSE06": 18.4, "PBEsol": 25.5}, {"member": "InN", "r²SCAN": 3.21, "HSE06": 2.95, "PBEsol": 3.24}], "agreement": {"all methods": {"on_each_member's_sign": {"agree": 5, "disagree": 0}, "on_each_pair's_order": {"agree": 10, "disagree": 0}}, "HSE06 against r²SCAN": {"on_each_member's_sign": {"agree": 5, "disagree": 0}, "on_each_pair's_order": {"agree": 10, "disagree": 0}, "mean_difference": -0.79, "mean_absolute_difference_as_percent_of_the_mean_size": 7.4, "mean_absolute_difference_in_changes_between_members_as_percent_of_their_mean_size": 7.3}, "PBEsol against r²SCAN": {"on_each_member's_sign": {"agree": 5, "disagree": 0}, "on_each_pair's_order": {"agree": 10, "disagree": 0}, "mean_difference": 2.73, "mean_absolute_difference_as_percent_of_the_mean_size": 25.5, "mean_absolute_difference_in_changes_between_members_as_percent_of_their_mean_size": 29.2}}}, {"quantity": "the fall in the conductivity, as a mean over directions, at 300 K with 1e20 defects per cm³, in per cent", "methods_and_checks": ["Each value is from VASP's force constants in that method, our T-matrix for one defect, and phono3py's Boltzmann equation, with our own sum over the three lowest branches. HSE06 and PBEsol take part of their force constants from r²SCAN, so the three aren't independent. Scattering by free carriers is left out, and for dopants that give them the measured added resistivity is typically four times r²SCAN's. For other impurities r²SCAN's is typically off by a factor of 1.6, either way. Both missed our pass mark of 1.5. Defects nearly always lower the conductivity, so the tally of signs says little here."], "members": [{"member": "In2O3", "note": "It's at 24d (0.2838, 0, 0.25).", "r²SCAN": 1.3, "HSE06": 1.1, "PBEsol": 1.2}, {"member": "ordered InGaZnO4", "r²SCAN": 2.4, "HSE06": 2.5, "PBEsol": 2.5}, {"member": "InAs", "r²SCAN": 41.8, "HSE06": 42.9, "PBEsol": 44.0}, {"member": "InP", "r²SCAN": 56.1, "HSE06": 56.3, "PBEsol": 57.2}, {"member": "InN", "r²SCAN": 26.8, "HSE06": 27.4, "PBEsol": 26.0}], "agreement": {"margin": 1.0, "all methods": {"on_each_member's_sign": {"agree": 5, "disagree": 0}, "on_each_pair's_order": {"agree": 10, "disagree": 0}}, "HSE06 against r²SCAN": {"on_each_member's_sign": {"agree": 5, "disagree": 0}, "on_each_pair's_order": {"agree": 10, "disagree": 0}, "mean_difference": 0.36, "mean_absolute_difference_as_percent_of_the_mean_size": 1.7, "mean_absolute_difference_in_changes_between_members_as_percent_of_their_mean_size": 2.1}, "PBEsol against r²SCAN": {"on_each_member's_sign": {"agree": 5, "disagree": 0}, "on_each_pair's_order": {"agree": 10, "disagree": 0}, "mean_difference": 0.5, "mean_absolute_difference_as_percent_of_the_mean_size": 3.3, "mean_absolute_difference_in_changes_between_members_as_percent_of_their_mean_size": 4.8}}}, {"quantity": "the guest's mean stiffness against being moved alone, as a change in per cent from that of the atom that it replaces", "methods_and_checks": ["Each value is from VASP's force constants in that method, our T-matrix for one defect, and phono3py's Boltzmann equation, with our own sum over the three lowest branches. HSE06 and PBEsol take part of their force constants from r²SCAN, so the three aren't independent. Scattering by free carriers is left out, and for dopants that give them the measured added resistivity is typically four times r²SCAN's. For other impurities r²SCAN's is typically off by a factor of 1.6, either way. Both missed our pass mark of 1.5."], "members": [{"member": "In2O3", "note": "It's at 24d (0.2838, 0, 0.25).", "r²SCAN": 3.0, "HSE06": 3.0, "PBEsol": 4.0}, {"member": "ordered InGaZnO4", "r²SCAN": -8.0, "HSE06": -8.0, "PBEsol": -9.0}, {"member": "InAs", "r²SCAN": 10.0, "HSE06": 8.0, "PBEsol": 9.0}, {"member": "InP", "r²SCAN": 7.0, "HSE06": 6.0, "PBEsol": 7.0}, {"member": "InN", "r²SCAN": 11.0, "HSE06": 11.0, "PBEsol": 13.0}], "agreement": {"margin": 2.0, "all methods": {"on_each_member's_sign": {"agree": 5, "disagree": 0}, "on_each_pair's_order": {"agree": 8, "disagree": 0, "too_close_to_tell": 2}}, "HSE06 against r²SCAN": {"on_each_member's_sign": {"agree": 5, "disagree": 0}, "on_each_pair's_order": {"agree": 8, "disagree": 0, "too_close_to_tell": 2}, "mean_difference": -0.6, "mean_absolute_difference_as_percent_of_the_mean_size": 7.7, "mean_absolute_difference_in_changes_between_members_as_percent_of_their_mean_size": 11.1}, "PBEsol against r²SCAN": {"on_each_member's_sign": {"agree": 5, "disagree": 0}, "on_each_pair's_order": {"agree": 8, "disagree": 0, "too_close_to_tell": 2}, "mean_difference": 0.2, "mean_absolute_difference_as_percent_of_the_mean_size": 12.8, "mean_absolute_difference_in_changes_between_members_as_percent_of_their_mean_size": 17.8}}}]}